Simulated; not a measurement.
{"formula": "KCe(CO3)2", "space_group": "C2/c", "property": "orbital make-up of the electronic states", "method": {"name": "r²SCAN+U (U = 1 eV on Ce), with Löwdin's projections of the states", "program": "dft", "known_error": "We haven't tested it with a U on an f shell, and without a U another choice of orbitals often changes a share by 10 to 60% of itself, and typically moves a centre by 0.1 eV, or by 0.3 for an early metal's d and 0.7 for a metal's p."}, "notes": ["The DFT code projects the states on free atoms' orbitals, made orthogonal by Löwdin's method, and our own script averages over energy, so counts and shares are approximate.", "A shell's centre is the mean energy of the middle 80% of its filled states, over all its element's atoms, and its marks are the means around their 10% and 90% points. Its count includes its share of the bonds, so a formally empty shell has one too.", "What a shell has below the lowest energy that is counted, as in the 2s bands of N, O and F, is left out, so its count can be short.", "Energies are from the valence-band top, and states are counted down to −12 eV, or −17 for K 3p. A shell may have gaps between its marks, so its centre is a mean and needn't be a level. Weight in a distant band can pull a mark far out, and the centre too.", "The U lowers the filled states of the shell that it acts on and raises the empty ones, so these figures depend on its size.", "The shares of the highest filled and the lowest empty state are means over any states that are degenerate with them. Those within 0.3 eV can differ, since a flatter band nearby can outweigh that state.", "The rest of the states lies in shells that aren't named, such as most elements' outer s, or in no orbital, as between the atoms. Most metals' empty p shells aren't projected on, so their neighbours' counts and shares take in part of that weight.", "The d shell of Ce is wide enough to take in part of the neighbours' states, so its weight in the filled states can be too high.", "These states are calculated without spin–orbit coupling, which would split Ce 4f.", "The remaining notes are on the crystal's structure and ground state.", "In our tests on UO₂, CeO₂ and CeF₃, the gap in r²SCAN+U was about 1 to 3 eV too narrow (against the measured gaps in Chen and Kaltsoyannis, J. Phys. Chem. C 126, 11426, 2022; Lukens et al., Chemical Science, 2023; and Itoh et al., Journal of Luminescence, 2009).", "r²SCAN+U can choose the wrong magnetic order, or give one to a crystal that really has none."], "caution": "The crystal's structure or ground state is in some doubt; see the notes after the results.", "values": {"filled_shells": {"K 3p": {"electrons_per_atom": 6.0, "centre_eV": -13.55, "lower_mark_eV": -13.6, "upper_mark_eV": -13.5}, "Ce 5d": {"electrons_per_atom": 1.1, "centre_eV": -6.02, "lower_mark_eV": -9.6, "upper_mark_eV": -3.1}, "Ce 4f": {"electrons_per_atom": 1.2, "centre_eV": -0.26, "lower_mark_eV": -3.6, "upper_mark_eV": 0.0}, "C 2p": {"electrons_per_atom": 1.4, "centre_eV": -7.92, "lower_mark_eV": -8.4, "upper_mark_eV": -7.5}, "O 2p": {"electrons_per_atom": 4.7, "centre_eV": -5.07, "lower_mark_eV": -8.9, "upper_mark_eV": -2.8}}, "shares_within_0.3_eV_of_the_valence_band_top_percent": {"Ce 4f": 99, "O 2p": 1}, "shares_within_0.3_eV_of_the_conduction_band_bottom_percent": {"Ce 4f": 96, "O 2p": 2, "Ce 5d": 1, "C 2p": 1, "the rest": 1}, "shares_of_the_highest_filled_state_percent": {"Ce 4f": 99, "O 2p": 1}, "shares_of_the_lowest_empty_state_percent": {"Ce 4f": 95, "C 2p": 2, "O 2p": 1, "the rest": 1}, "other_spins_edge_below_the_valence_band_top_eV": 2.12, "other_spins_edge_above_the_conduction_band_bottom_eV": 0.75, "top_and_bottom_have_opposite_spins": false}, "structure": {"cell": {"a": 8.666, "b": 9.926, "c": 7.073, "beta": 111.35}, "sites": [["K", "4e", 0, 0.1309, 0.25], ["Ce", "4e", 0, 0.6044, 0.25], ["C", "8f", 0.2369, 0.3827, 0.2695], ["O", "8f", 0.0946, 0.3855, 0.1187], ["O", "8f", 0.1717, 0.2215, 0.6994], ["O", "8f", 0.2234, 0.0145, 0.6138]], "relaxed_in": "r²SCAN+U (U = 1 eV on Ce)", "starting_structure": "a calculated one from the Alexandria database"}, "ground_state": {"method": "r²SCAN+U", "program": "dft", "energy_above_hull_meV_per_atom": 0, "magnetic_order": "ferromagnetic", "kind_of_order_is_decided_in_this_method": false}, "notes_on_the_results": {"notes": ["The highest energy at which K 3p holds most of the states is −13.45 eV, and the next band begins 3.10 eV above that.", "The remaining notes are on the crystal's structure and ground state.", "The magnetic order is undecided, since the lowest states are too close to rank with confidence.", "The gap depends on the order: in r²SCAN+U and on the same k-points, another state, with opposed spins and no net moment, has a gap that is 0.05 eV wider.", "The electrons with a U may settle in several states, and this is the lowest that a search found in this cell."]}, "run_times": {"this_property": ["r²SCAN+U single point with density of states (20 atoms, 4×4×4 k-mesh, 9×9×9 k-mesh for the density of states, spin-polarised): 2.3 min on 16 vCPUs (Intel Xeon)."]}}